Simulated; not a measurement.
{"formula": "TlPuGeS4", "space_group": "P-1", "property": "refractive index and optical absorption", "method": {"name": "r²SCAN+rVV10 by independent particles, moved to HSE06's gap, without excitons, local fields, phonons or spin–orbit coupling", "program": "dft", "known_error": "We have no test on magnets, and in our tests on 54 other crystals with direct gaps over 1.2 eV, it missed the refractive index measured below the gap by 3% on average."}, "notes": ["Spin–orbit coupling, which is left out, splits a partly filled f shell, and may change the gap and this spectrum markedly.", "The onsets share the error of HSE06's gap. We have no test on such magnets, and in our tests on four magnetic dioxides of actinides HSE06 missed the measured gap by 0.3 eV on average.", "The remaining notes are on the crystal's structure and ground state.", "A partly filled 5f shell has several states in r²SCAN, and a calculation can end in one that is up to 0.1 eV per atom above the lowest, with another gap and another ranking of the magnetic orders. An order of the 5f electrons can distort a crystal far more here than it really does: in our tests it strained a cubic one by 3.5%.", "r²SCAN puts the filled 5f levels of plutonium too high and the empty ones too low, so the real gap may be much wider than r²SCAN's.", "With spin–orbit coupling a gap in r²SCAN+rVV10 is usually too narrow, so it needn't be nearer the real one than the gap without.", "r²SCAN+rVV10 can choose the wrong magnetic order, or give one to a crystal that really has none."], "caution": "Some of these results are doubtful; see the notes after them.", "values": {"refractive_index_at_long_wavelengths": 2.38, "electronic_permittivity": 5.65, "refractive_index_at_589_nm": 2.5, "refractive_index_at_589_nm_by_polarisation": {"at 52° from b": 2.43, "at 38° from b": 2.5, "at 29° from a": 2.55}, "birefringence_at_long_wavelengths": 0.099, "birefringence_at_589_nm": 0.118, "abbe_number": null, "onset_of_direct_absorption_at_1_per_μm_eV": 2.56, "onset_above_band_gap_eV": 0.03, "onset_of_direct_absorption_at_10_per_μm_eV": 4.23, "direct_absorption_at_589_nm_per_μm": 0, "efficiency_of_an_ideal_solar_cell_0.5_μm_thick_by_direct_absorption_percent": 11.0}, "structure": {"cell": {"a": 6.59, "b": 6.644, "c": 8.528, "alpha": 89.27, "beta": 72.11, "gamma": 84.04}, "sites": [["Tl", "2i", 0.2423, 0.2504, 0.0632], ["Pu", "2i", 0.2635, 0.2925, 0.5559], ["Ge", "2i", 0.2786, 0.7528, 0.3154], ["S", "2i", 0.0739, 0.7716, 0.1559], ["S", "2i", 0.0795, 0.726, 0.5775], ["S", "2i", 0.4819, 0.5169, 0.7326], ["S", "2i", 0.4865, 0.9986, 0.2926]], "relaxed_in": "r²SCAN+rVV10", "starting_structure": "a calculated one from the Alexandria database"}, "ground_state": {"method": "r²SCAN+rVV10", "program": "dft", "energy_above_hull_meV_per_atom": 3, "magnetic_order": "ferromagnetic", "kind_of_order_is_decided_in_this_method": false}, "notes_on_the_results": {"notes": ["Every transition is moved up by 1.72 eV, which makes the least direct gap 2.54 eV, as in HSE06. That is also its band gap, to within 0.02 eV.", "The transition across r²SCAN+rVV10's least direct gap, at Γ, is forbidden or nearly so: its Kane energy 2|p|²/m is under 0.01 eV. The first transition at that point whose mean Kane energy is 1 eV or more lies 2.62 eV higher.", "Some polarisation reaches 1 per μm at 2.55 eV, and at 2.86 eV all of them do, a spread of 0.32 eV. The first polarisation lies at 29° from a and the last at 33° from c, 89° apart.", "Up to 10 eV, the mean ε₂, smoothed by 0.1 eV, has peaks of 0.77 at 2.8 eV and 10 at 6.9 eV.", "The mean index rises by 0.1920 from 656 to 486 nm, for an Abbe number of 7.8, which doesn't count, since the crystal absorbs at or near those wavelengths.", "Sunlight (AM1.5G) offers 5.8 mA/cm² above the band gap of 2.53 eV, of which a film 500 nm thick on a mirror, with no reflection at its front, absorbs 5.4. With only the radiative loss of a perfect absorber with that gap, a film's efficiency would be 11.0%. That is as uncertain as the absorption near the edge.", "The shift exceeds the gap that it corrects, so the strength of the absorption near the edge is uncertain. Where that absorption is strong, the index is uncertain too, even at long wavelengths. In a magnet one shift for all transitions is crude, and those within an ion's own shell, which colour many such crystals, are missing. With Tl and Pu, spin–orbit coupling could lower the edge by anything from almost nothing to about 1.2 eV, and no value from this spectrum is corrected for that. If p, d or f levels of Tl and Pu form a band edge, spin–orbit coupling mixes them, which can brighten a weak or forbidden transition, though not one that parity forbids, and can shrink the spread between polarisations. r²SCAN+rVV10 misplaces the f levels of Pu, so the transitions from or to them are unreliable.", "The remaining notes are on the crystal's structure and ground state.", "The crystal's relaxation began in space group P2_1/m with 14 atoms in the primitive cell, and didn't keep that symmetry.", "The ground state's moments on plutonium are the spins alone, without the orbital moments that spin–orbit coupling brings. The real moments on plutonium, and their order, may be quite different, or they may vanish.", "The magnetic order is undecided, since an order that lay near or below parallel spins in rougher runs has no final run on this structure."]}, "run_times": {"this_property": ["HSE06 single point with band energies, 2 runs (14 atoms, 24 k-points, bands at 5 k-points, spin-polarised): 13 to 14 min each on 16 vCPUs (Intel Xeon).", "PBEsol+U single point, 2 runs (14 atoms, 12 k-points, spin-polarised): 36 to 66 s each on 4 vCPUs (Intel Xeon).", "PBEsol+U search for the lowest filling of the orbitals (14 atoms, 12 k-points, spin-polarised, light settings): 82 s on 4 vCPUs (Intel Xeon).", "r²SCAN+rVV10 single point with independent-particle optics, 2 runs (14 atoms, 120 k-points, spin-polarised): 93 s (1 k-point for the optics, 46 empty bands) and 31 min (89 empty bands, k·p interpolation between the k-points) on 16 vCPUs.", "Together these used 16 vCPU-hours."]}}